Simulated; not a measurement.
{"formula": "CaAu", "space_group": "Pnma", "property": "optical response and colour of a metal", "method": {"name": "r²SCAN", "program": "dft", "known_error": "In our tests on 21 metals, its reflectance near 633 nm missed the measured one by 4 percentage points in the median, but by 19 to 28 in copper, TiN and AuAl₂, and in an earlier test by 38 in VN."}, "notes": ["The spectrum is that of independent particles, without local fields or spin–orbit coupling. The free electrons' damping isn't calculated, but taken as 0.1 eV. The transitions between bands are smeared by 0.1 eV, and their lifetimes, which would smooth peaks and dips, are left out.", "A reflectance is a flat surface's at normal incidence, and the colour is that of its mirror reflection in daylight. They and ε are means over polarisations. The film is free-standing and has that mean ε, and the sunlight is AM1.5G. The sphere is far smaller than the wavelength, and a value for a range is a mean over photon energy. The dip is the lowest clear local minimum from 390 to 750 nm, and its place is only rough.", "r²SCAN puts the filled d bands of Au too high, so any transitions from them begin too low, in a true metal by some tenths of an eV.", "The lowest plasmon is taken as the first energy at which ε₁ rises through zero with an ε₂ under 2, or under 5 if that zero is sharp. The strongest peak of energy loss can lie far higher."], "values": {"unscreened_plasma_energy_of_free_electrons_eV": 4.15, "least_unscreened_plasma_energy_over_polarisations_eV": 3.47, "polarisation_of_plasmon_and_onset": "along b", "lowest_plasmon_eV": 7.96, "interband_onset_eV": null, "reflectance_percent": {"450 nm": 37, "550 nm": 48, "633 nm": 66, "650 nm": 67}, "permittivity_at_633_nm": {"ε1": -7.2, "ε2": 6.4}, "dip_in_reflectance": {"wavelength_nm": 450, "reflectance_percent": 37}, "interband_ε2": {"0.5 eV": 47, "0.75 eV": 41, "1 eV": 39, "1.25 eV": 26, "1.5 eV": 16, "2 eV": 5.9, "3 eV": 7.4, "5 eV": 4.5}, "plasmonic_quality_−ε1/ε2_at_633_nm": 1.1, "colour_CIELAB": {"L*": 77, "a*": 7, "b*": 15, "C*": 17}, "sunlight_absorbed_by_an_opaque_piece_percent": 37, "daylight_through_a_10_nm_film_percent": 52, "width_of_hyperbolic_range_eV": 0.0, "absorption_of_a_small_sphere_in_water_um2_per_um3": {"400 to 700 nm": 34, "700 to 1350 nm": 5.5}, "mean_interband_ε2_from_800_to_2500_nm": 33}, "structure": {"cell": {"a": 7.487, "b": 4.578, "c": 5.859}, "sites": [["Ca", "4c", 0.1808, 0.25, 0.1366], ["Au", "4c", 0.0403, 0.25, 0.6429]], "relaxed_in": "r²SCAN", "starting_structure": "a calculated one from the Alexandria database"}, "ground_state": {"method": "r²SCAN", "program": "dft", "energy_above_hull_meV_per_atom": 0, "magnetic_order": "none"}, "notes_on_the_results": {"notes": ["The free electrons' plasma energy is 4.15 eV (4.3 along a, 4.6 along b and 3.5 along c). The plasmon is given for light polarised along b, where the crystal conducts best. That polarisation's ε₁ first rises through zero at 2.84 eV, but with an ε₂ of 5.9 that is too damped to count as a plasmon. The lowest zero that is sharp, or has little loss, is the plasmon at 7.96 eV. By axis, the lowest plasmons are: 3.89 eV along a, 7.96 eV (a zero at 2.84 eV is too damped) along b and none under 8 eV (a zero at 0.64 eV is too damped) along c.", "Up to 8 eV, the mean ε₂ of the transitions between bands has local peaks of 7.6 at 3.0 eV and 4.6 at 4.9 eV. For light polarised along b, the ε₂ of the transitions between bands is already over 1 at 0.3 eV, the lowest energy that is looked at, so no onset is given. A clear window, in which it stays under 1 just above the plasmon, is looked for only where the plasmon lies under 5 eV.", "At 633 nm, by axis, ε is −3.6 + 8.6i along a, −11 + 5.0i along b and −7.5 + 5.6i along c. Depending on the polarisation, it reflects 51% along a, 79% along b and 69% along c, a contrast of 28 points.", "Between 0.5 and 5 eV, a small sphere of it in water absorbs with its most prominent peak at 3.76 eV, where its cross-section for each volume is 73 μm² per μm³ and ε is −2.9 + 5.3i for the polarisation that absorbs most. The sphere's plasmon needs ε₁ near −3.5 and a small ε₂.", "From 3.89 eV to 5.62 eV, ε₁ is negative for one polarisation and positive for another, and that is the widest of several such stretches. But to count as hyperbolic it has to be larger in size than ε₂ in both, and no such range is 0.05 eV wide. Within that stretch it comes nearest at 3.99 eV, where ε is 0.81 + 1.9i along a, −0.93 + 5.0i along b and −1.5 + 3.4i along c."]}, "run_times": {"this_property": ["r²SCAN single point with independent-particle optics (8 atoms, 320 k-points, 160-point k-mesh for the optics, 136 bands, k·p interpolation between the k-points): 2.7 min on 4 vCPUs (Intel Xeon)."]}}